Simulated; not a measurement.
{"material": "amorphous SiO₂/largely crystalline HfO₂ with an oxide layer of Ce", "family": "dipole layers between amorphous silica and largely crystalline hafnia", "design": {"dopant": "Ce", "codopant": null, "share": 50}, "added_cations_1e14_per_cm2": {"Ce": 7.26}, "method": "Learned potentials made this structure. NEP89 quenched the two films, and PET-MAD relaxed them, and then, with every mass set to 25 u, melted the middle of the stack at 5000 K, held it at 3200 K for 4.5 ps, cooled it to 1400 K in 9 ps and then to 100 K, and relaxed it. r²SCAN at 500 eV (PAW, Γ point, dipole correction) then relaxed it for up to 12 steps, towards 0.12 eV/Å. Atoms tagged 0 stayed where the potentials put them, and those tagged 2 moved as one body. The undoped stacks' and crystalline oxides' values were calculated beforehand in the DFT code, with the same PAW files. A threshold shift is the vacuum step of a blank, which is the same stack with a layer of HfO₂, less this stack's.", "check_against_measurements": "This method missed its check: for six elements, differences between mean shifts were 0.32 V off, where 0.25 was allowed and predicting no change gives 0.44. That supports a large change's direction, and not its size. The other quantities are unchecked. No measured shift was compared for Ce.", "limits": "There is no silicon channel, gate metal or fixed charge, and the layer was put at the interface by hand. The potentials have no explicit long-range electrostatics. PET-MAD's energies favour large dipoles more than r²SCAN's do, so it probably exaggerates differences between layers. The slab's free faces can set its gap. The melt's height is fixed by an assumed volume for each oxide, which the added thickness mostly repeats.", "note": "This is one small glass. Its step scatters from glass to glass by 0.6 to 1.2 V, depending on the layer, so only the mean of many is a prediction. A state's shares are as the DFT code divides it among the atoms, and another division would give other shares.", "zero_of_the_shifts": "The blank only adds HfO₂ to HfO₂, which should shift nothing, yet its vacuum step lies 0.26 ± 0.05 V from that of the stack with no layer, for an unknown cause. So the zero of these shifts is unsure by about that much, and those from the blank were mostly more negative than the measured ones.", "threshold_shift_of_all_cells_V": {"mean": -0.481, "standard_error": 0.057, "cells": 124, "mean_from_the_stack_with_no_layer": -0.22}, "r2SCAN": {"vacuum_step_hafnia_less_silica_eV": -0.592, "slab_gap_eV": 1.501, "highest_filled_state_shares": {"O": 0.95, "Si": 0.0, "Hf": 0.05, "Ce": 0.0}, "lowest_empty_state_shares": {"O": 0.03, "Si": 0.0, "Hf": 0.0, "Ce": 0.97}, "threshold_shift_V": -1.033, "largest_force_left_eV_per_angstrom": 0.119, "dopants": {"Ce": {"effective_coordination_number": 4.95, "oxygen_bond_angstrom": 2.246, "share_of_its_oxygens_on_Si": 0.33, "share_of_its_oxygens_on_Hf": 0.67}}, "Si_O_Si_bridges": 40, "oxygens_on_one_Si": 16, "O_O_bonds": 0}, "structure_from_the_learned_potentials": {"cell_angstrom": [10.5, 10.5, 30.0], "elements": "O Si O O O O O O O O O O O Si Si Si O O Si Si O O O O Si Si O Si Si O Si O Si O O O O Si O Si Si O O O Si O O O O O Si O O O O O O O Si O Si O Si O O Si Si Si Si O O O O Hf O O O Hf O O O Hf O O Hf O O Hf Hf O O Hf O O O O Hf O O O O Hf Hf O Hf O Hf Hf O Hf O O O Hf O O Hf O O Hf O O O Hf Hf O Hf O O O O Hf Hf O O Hf O O O O O Hf O O Ce O O O O O Ce Ce Ce O Ce O O O O O O Ce Ce O Ce O O O", "tags": "100110001110111100110010000011100110110001111101011010011110000111001100121121222111221122211111122121222221211212221121221121112212211221112221111111111111111111111111", "positions_angstrom": [[0.0, 4.552, 20.12], [8.002, 7.991, 6.251], [7.133, 3.147, 7.622], [7.778, 6.764, 9.79], [1.08, 5.28, 10.544], [8.863, 3.274, 5.715], [6.727, 7.056, 5.865], [1.797, 2.548, 8.701], [1.753, 7.687, 10.215], [7.082, 2.524, 13.651], [5.745, 6.554, 12.728], [3.029, 1.208, 6.787], [2.815, 1.116, 11.392], [3.972, 0.097, 11.953], [0.075, 4.516, 11.554], [5.61, 3.242, 13.731], [7.755, 9.486, 5.59], [6.931, 1.698, 5.366], [4.966, 5.463, 11.817], [8.798, 6.254, 17.217], [6.109, 5.636, 7.998], [7.339, 0.576, 7.726], [10.323, 3.187, 10.635], [2.779, 5.827, 8.603], [5.842, 5.8, 6.41], [6.678, 1.872, 8.493], [9.803, 2.257, 8.17], [6.895, 0.259, 6.167], [4.938, 9.135, 9.652], [4.115, 5.291, 16.682], [0.618, 4.134, 14.587], [10.271, 7.116, 8.382], [10.006, 3.238, 6.852], [1.15, 9.584, 11.82], [7.987, 0.208, 11.955], [5.298, 10.439, 6.169], [5.882, 5.22, 10.49], [6.756, 0.568, 11.019], [10.113, 4.796, 7.298], [2.876, 5.554, 7.003], [8.895, 7.682, 9.041], [7.073, 1.856, 10.044], [1.0, 5.542, 15.304], [6.37, 9.826, 10.004], [0.546, 8.238, 11.145], [6.07, 2.634, 16.808], [8.03, 8.326, 7.836], [3.516, 5.954, 11.232], [1.516, 6.285, 6.418], [5.878, 9.874, 19.402], [1.247, 0.697, 11.598], [4.183, 9.732, 8.335], [5.398, 0.852, 11.864], [0.881, 2.665, 6.202], [4.234, 6.1, 6.28], [9.584, 8.432, 10.348], [1.685, 3.05, 15.164], [5.689, 8.82, 15.429], [2.343, 6.17, 10.137], [3.01, 3.944, 6.81], [10.464, 6.344, 6.959], [6.355, 4.455, 5.595], [4.367, 0.51, 7.373], [0.819, 4.27, 12.961], [0.465, 0.836, 10.176], [6.236, 6.324, 9.412], [2.219, 2.569, 7.121], [7.271, 3.165, 6.01], [0.344, 2.26, 9.424], [5.235, 7.579, 9.403], [9.401, 7.14, 5.952], [5.075, 1.674, 8.275], [2.064, 9.912, 19.172], [9.068, 10.092, 24.207], [6.021, 4.481, 14.741], [0.287, 7.068, 20.94], [5.568, 8.628, 22.813], [8.981, 5.876, 20.561], [2.068, 0.851, 22.627], [2.069, 3.377, 22.815], [7.319, 0.886, 24.582], [1.972, 10.081, 17.13], [4.891, 3.993, 12.469], [9.542, 4.788, 17.386], [7.318, 7.51, 23.103], [3.817, 6.136, 24.574], [9.193, 2.214, 18.655], [2.371, 6.265, 16.647], [2.069, 10.094, 24.208], [3.82, 8.944, 24.634], [9.066, 0.846, 22.624], [5.378, 1.019, 20.491], [7.224, 1.862, 20.944], [0.004, 10.362, 17.26], [9.493, 9.687, 14.255], [0.746, 1.402, 12.946], [0.233, 3.463, 18.506], [3.819, 0.886, 24.578], [2.069, 8.627, 22.816], [4.776, 1.652, 18.686], [5.569, 6.103, 22.621], [3.96, 8.694, 19.413], [3.818, 2.261, 23.107], [9.068, 3.372, 22.818], [5.569, 4.845, 24.203], [7.315, 3.696, 24.633], [3.817, 7.512, 23.105], [2.658, 1.446, 14.518], [7.317, 8.944, 24.63], [5.62, 5.897, 20.457], [3.848, 10.154, 20.838], [0.32, 3.693, 24.633], [1.899, 2.249, 18.78], [5.569, 10.095, 24.207], [9.07, 8.623, 22.815], [0.316, 6.134, 24.583], [9.005, 1.175, 20.346], [7.411, 7.368, 21.018], [9.072, 6.096, 22.622], [2.217, 0.989, 20.422], [2.063, 6.1, 22.624], [3.819, 3.695, 24.633], [8.641, 6.849, 18.768], [7.405, 8.54, 19.267], [0.318, 7.506, 23.108], [3.841, 7.243, 20.985], [9.131, 9.492, 16.229], [9.616, 3.468, 14.828], [0.319, 8.943, 24.634], [7.318, 6.137, 24.574], [7.299, 4.83, 20.403], [2.068, 4.844, 24.206], [7.317, 2.259, 23.108], [4.487, 2.208, 14.249], [3.267, 1.112, 16.416], [0.319, 2.258, 23.107], [5.568, 3.378, 22.812], [3.479, 10.176, 13.42], [9.148, 5.222, 11.827], [0.359, 1.745, 20.96], [5.571, 0.852, 22.626], [9.069, 4.843, 24.207], [0.316, 0.884, 24.578], [1.708, 8.208, 16.344], [5.631, 0.015, 16.708], [3.331, 7.041, 14.747], [4.01, 9.34, 17.484], [8.057, 0.871, 15.698], [7.347, 5.786, 16.63], [4.163, 4.745, 19.708], [8.3, 7.051, 12.48], [7.703, 3.438, 16.079], [1.84, 8.41, 14.157], [3.764, 2.194, 21.03], [3.851, 3.372, 17.856], [8.729, 9.823, 19.966], [7.474, 9.27, 17.38], [1.554, 10.313, 15.047], [1.824, 4.763, 17.992], [7.813, 7.139, 14.297], [5.627, 7.338, 19.061], [5.651, 6.697, 15.162], [8.911, 1.149, 13.713], [2.63, 7.195, 18.624], [2.035, 5.948, 20.225], [9.482, 7.484, 16.456], [0.207, 7.414, 12.495], [4.022, 9.302, 10.966]]}, "structure_after_r2SCAN": {"cell_angstrom": [10.5, 10.5, 30.0], "elements": "O Si O O O O O O O O O O O Si Si Si O O Si Si O O O O Si Si O Si Si O Si O Si O O O O Si O Si Si O O O Si O O O O O Si O O O O O O O Si O Si O Si O O Si Si Si Si O O O O Hf O O O Hf O O O Hf O O Hf O O Hf Hf O O Hf O O O O Hf O O O O Hf Hf O Hf O Hf Hf O Hf O O O Hf O O Hf O O Hf O O O Hf Hf O Hf O O O O Hf Hf O O Hf O O O O O Hf O O Ce O O O O O Ce Ce Ce O Ce O O O O O O Ce Ce O Ce O O O", "tags": "100110001110111100110010000011100110110001111101011010011110000111001100121121222111221122211111122121222221211212221121221121112212211221112221111111111111111111111111", "positions_angstrom": [[-0.5, 4.14, 20.138], [8.002, 7.991, 6.251], [7.133, 3.147, 7.622], [7.778, 6.776, 9.788], [1.022, 5.26, 10.588], [8.863, 3.274, 5.715], [6.727, 7.056, 5.865], [1.797, 2.548, 8.701], [1.78, 7.633, 10.209], [6.819, 2.25, 13.756], [5.481, 6.393, 12.856], [3.029, 1.208, 6.787], [2.755, 1.088, 11.473], [3.917, 0.043, 11.974], [-0.041, 4.509, 11.558], [5.367, 3.013, 13.682], [7.755, 9.486, 5.59], [6.931, 1.698, 5.366], [4.91, 5.316, 11.804], [8.443, 5.842, 17.234], [6.109, 5.636, 7.998], [7.339, 0.576, 7.726], [10.218, 3.214, 10.589], [2.779, 5.827, 8.603], [5.842, 5.8, 6.41], [6.678, 1.872, 8.493], [9.803, 2.257, 8.17], [6.895, 0.259, 6.167], [4.911, 9.109, 9.646], [3.645, 4.796, 16.77], [0.311, 3.833, 14.572], [10.271, 7.116, 8.382], [10.006, 3.238, 6.852], [1.133, 9.538, 11.772], [7.95, 0.168, 11.892], [5.298, 10.439, 6.169], [5.898, 5.225, 10.52], [6.695, 0.555, 10.994], [10.113, 4.796, 7.298], [2.876, 5.554, 7.003], [8.895, 7.682, 9.041], [7.026, 1.86, 10.057], [0.592, 5.229, 15.336], [6.333, 9.82, 9.98], [0.566, 8.186, 11.112], [5.751, 2.03, 16.641], [8.03, 8.326, 7.836], [3.464, 5.805, 11.219], [1.516, 6.285, 6.418], [5.432, 9.476, 19.329], [1.187, 0.644, 11.589], [4.183, 9.732, 8.335], [5.346, 0.795, 11.872], [0.881, 2.665, 6.202], [4.234, 6.1, 6.28], [9.607, 8.414, 10.351], [1.383, 2.776, 15.199], [5.298, 8.603, 15.333], [2.31, 6.092, 10.133], [3.01, 3.944, 6.81], [10.464, 6.344, 6.959], [6.355, 4.455, 5.595], [4.367, 0.51, 7.373], [0.612, 4.078, 12.972], [0.44, 0.859, 10.173], [6.246, 6.314, 9.425], [2.219, 2.569, 7.121], [7.271, 3.165, 6.01], [0.331, 2.284, 9.423], [5.22, 7.555, 9.424], [9.401, 7.14, 5.952], [5.075, 1.674, 8.275], [1.6, 9.539, 19.066], [8.553, 9.663, 24.176], [5.681, 4.192, 14.786], [-0.218, 6.651, 20.906], [5.052, 8.199, 22.783], [8.466, 5.446, 20.552], [1.552, 0.422, 22.596], [1.553, 2.948, 22.784], [6.803, 0.456, 24.552], [1.593, 9.741, 17.037], [4.886, 3.796, 12.34], [9.11, 4.34, 17.376], [6.802, 7.081, 23.072], [3.301, 5.707, 24.544], [8.732, 1.793, 18.621], [1.972, 5.901, 16.653], [1.553, 9.664, 24.177], [3.304, 8.515, 24.604], [8.551, 0.417, 22.593], [4.894, 0.592, 20.464], [6.721, 1.446, 20.915], [-0.384, 9.902, 17.053], [9.039, 9.128, 14.069], [0.615, 1.257, 12.958], [-0.232, 3.048, 18.545], [3.303, 0.457, 24.547], [1.553, 8.198, 22.785], [4.428, 1.294, 18.646], [5.053, 5.674, 22.591], [3.497, 8.279, 19.349], [3.302, 1.832, 23.077], [8.552, 2.942, 22.788], [5.053, 4.416, 24.173], [6.8, 3.267, 24.602], [3.301, 7.083, 23.074], [2.379, 1.228, 14.477], [6.802, 8.515, 24.599], [5.121, 5.518, 20.431], [3.363, 9.725, 20.774], [-0.196, 3.264, 24.602], [1.435, 1.834, 18.742], [5.054, 9.666, 24.176], [8.554, 8.194, 22.784], [-0.2, 5.705, 24.552], [8.502, 0.767, 20.329], [6.905, 6.961, 20.97], [8.556, 5.666, 22.592], [1.712, 0.55, 20.4], [1.547, 5.671, 22.594], [3.303, 3.266, 24.602], [8.216, 6.438, 18.764], [6.955, 8.129, 19.207], [-0.198, 7.077, 23.078], [3.345, 6.85, 20.937], [8.738, 8.976, 16.103], [9.334, 3.114, 14.748], [-0.197, 8.514, 24.604], [6.802, 5.708, 24.544], [6.78, 4.429, 20.31], [1.552, 4.415, 24.176], [6.801, 1.83, 23.078], [4.118, 2.086, 14.098], [2.919, 0.808, 16.382], [-0.197, 1.829, 23.076], [5.052, 2.949, 22.782], [3.418, 10.021, 13.415], [9.103, 5.334, 11.866], [-0.14, 1.349, 20.911], [5.055, 0.423, 22.595], [8.553, 4.414, 24.176], [-0.2, 0.454, 24.548], [1.441, 7.884, 16.176], [5.232, -0.287, 16.777], [3.134, 6.586, 14.828], [3.587, 8.986, 17.427], [7.933, 0.499, 15.605], [6.993, 5.439, 16.619], [3.639, 4.372, 19.728], [8.422, 7.21, 12.716], [7.33, 3.092, 16.037], [1.968, 8.173, 14.071], [3.254, 1.753, 20.971], [3.348, 2.988, 17.868], [8.256, 9.423, 19.914], [7.107, 8.826, 17.298], [1.301, 10.009, 14.895], [1.323, 4.402, 18.018], [7.592, 6.87, 14.396], [5.151, 6.935, 18.997], [5.428, 6.444, 15.136], [8.775, 0.877, 13.761], [2.15, 6.84, 18.561], [1.53, 5.562, 20.21], [9.227, 7.04, 16.518], [0.295, 7.352, 12.478], [3.978, 9.281, 10.949]]}, "run_times": ["melt and quench of 2 cells with the learned potential PET-MAD, 64 runs (168 atoms): 2,114 to 5,692 s each on 4 vCPUs (AMD EPYC, Intel Xeon).", "r²SCAN relaxation, 128 runs (168 atoms): 595 to 18,327 s each on 16 vCPUs (AMD EPYC, Intel Xeon).", "HSE06 single point, 4 runs (168 atoms): 548 to 1,435 s each on 16 vCPUs (AMD EPYC, Intel Xeon)."]}